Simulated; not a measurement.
{"formula": "CuGa2AsSe2", "space_group": "I-4m2", "property": "point defect", "of": {"defect": "V on Cu's site"}, "method": {"name": "DD-RSH-CAM supercell at one k-point, with the atoms held where r²SCAN left them after a search in PBEsol, and corrected for its size", "program": "VASP 6.6.1, with our DFT code for the band gap and the permittivities, and pydefect 0.10.1 for the correction", "known_error": "Only four levels of V to Ni in semiconductors were checked, which were 0.5 eV from measured ones on average and up to 1.2."}, "notes": ["Those differ slightly, which adds to the error of any difference between the runs, and can by itself fail a check.", "Charges from +4 to 0 were calculated, in a supercell of 54 atoms whose images lie 11.9 Å apart. There, at one mean-value k-point, away from Γ, VASP relaxed 24 defect structures with PBEsol, and then, with r²SCAN, the best at each charge that the defect held. A relaxation stops, often at its first step in the second functional, once it is predicted to gain under 4 meV more in the first or 8 meV in the second, and that gain is counted. One that runs out of steps may have up to 50 meV left. The size correction (after Kumagai and Oba) uses a static permittivity of 11.2 to 12.2 by axis, from our DFT code's perturbation theory with r²SCAN. That functional gives this crystal a direct gap of only 0.19 eV, so the permittivity is a rough one, from a coarse k-mesh that avoids the points of high symmetry.", "Where V has a partly filled d or f shell, its levels are less sure, since its structures and spins are r²SCAN's, and a hybrid too can misplace such a shell.", "Only the nearest neighbours are listed, so longer bonds may be left out.", "The remaining notes are on the crystal's structure and ground state.", "r²SCAN puts Cu's and Ag's filled d levels too high, so such a compound's gap is typically 0.6 to 1.1 eV too narrow, and can close."], "caution": "Some of these results are doubtful; see the notes after them.", "values": {"host_band_gap_eV": 1.19, "stable_charges": [1, 0], "further_charges_may_be_stable": true, "transition_levels": [{"charges": "+1/0", "above_valence_band_eV": null, "below_conduction_band_eV": null}]}, "structure": {"cell": {"a": 3.963, "c": 16.921}, "sites": [["Cu", "2a", 0, 0, 0], ["Ga", "4e", 0, 0, 0.3337], ["As", "2c", 0, 0.5, 0.25], ["Se", "4f", 0, 0.5, 0.5803]], "relaxed_in": "r²SCAN", "starting_structure": "a calculated one, made by putting other elements into a structure from the Materials Project or the Crystallography Open Database and relaxing it with the learned potential PET-OMat"}, "ground_state": {"method": "r²SCAN", "program": "our DFT code", "energy_above_hull_meV_per_atom": 12, "magnetic_order": "none"}, "notes_on_the_results": {"notes": ["VASP then ran DD-RSH-CAM on three of the defect's structures and on the perfect cell, with the atoms held. Those are the states that were stable in r²SCAN or might become so, and the hybrid hasn't tested any other charge. The valence-band top is the perfect cell's highest level, moved by r²SCAN's step from its k-point to the true top, and the gap of 1.2 eV is DD-RSH-CAM's by our DFT code. DD-RSH-CAM's share of exact exchange falls from 100% at short range to 9% at long range, which is the inverse of the crystal's electronic permittivity, and is half way between at 0.4 Å. In our tests DD-RSH-CAM gives Cu₂O its measured gap, but makes those of CuCl, CuBr and CuI 0.5 to 0.8 eV too wide.", "As the Fermi level rises through the gap, the defect's charge goes from +1 to 0. (+1/0) isn't settled: at a charge of 0, a further electron may well be held like the one before it, but this method can't show by how much. It isn't known whether the defect can turn negative.", "Counting from the valence-band top, the study from r²SCAN's energies, in HSE06's gap of 0.9 eV, has (+2/+1) at 0.19 eV; (+1/0) not settled. That puts (+2/+1) 0.70 eV below HSE06's conduction-band bottom.", "At a charge of +1, with three unpaired electrons and 94% of the atoms' spin on one V, it has 4 Se at 2.49 to 2.52 Å, where Cu had 4 Se at 2.40 Å.", "These further numbers aren't settled. By DD-RSH-CAM's own states, at +2, +1 and 0, (+1/0) lies 0.78 eV inside the conduction band. The energy of so spread an electron depends on the cell. At its one k-point, the perfect crystal's lowest empty level lies 1.13 eV above the conduction-band bottom, and the electron gains up to 0.15 eV by exchange with itself."]}, "run_times": {"this_property": ["Our DFT code, r²SCAN DFPT permittivity and Born charges with their ground state (6 atoms, 400 k-points, 3,200-point k-mesh for the density and further k-points of its own for the field's response): 57 s on 16 vCPUs (AMD EPYC).", "Our DFT code, RPA@r²SCAN dielectric matrix at one q-point with its ground state (6 atoms, 9 k-points, 1,193 empty bands, 150 eV screening cutoff): 34 s on 16 vCPUs (AMD EPYC).", "Our DFT code, DD-RSH-CAM single point (6 atoms, 147 k-points): 61 s on 16 vCPUs (AMD EPYC).", "Our DFT code, DD-RSH-CAM's screened stand-in single point with band energies (6 atoms, 147 k-points, bands at 1 k-point): 39 s on 16 vCPUs (AMD EPYC).", "Our DFT code, r²SCAN single point (6 atoms, 64 k-points): 6 s on 4 vCPUs (AMD EPYC).", "Our DFT code, HSE06 single point with band energies, 2 runs (6 atoms, 147 k-points): 45 s (bands at 1 k-point) and 72 s (bands at 3 k-points) on 16 vCPUs (AMD EPYC).", "Our DFT code, HSE06 single point (6 atoms, 147 k-points): 40 s on 16 vCPUs (AMD EPYC).", "Our DFT code, r²SCAN single point with band energies (6 atoms, 144 k-points, bands at 4 k-points): 8 s on 4 vCPUs (AMD EPYC).", "Our DFT code, r²SCAN DFPT permittivity and Born charges with their ground state (6 atoms, 64 k-points): 4.4 min on 4 vCPUs (AMD EPYC).", "Our DFT code, r²SCAN DFPT Γ-point phonons with their ground state (6 atoms, 64 k-points): 14 min on 4 vCPUs (AMD EPYC).", "pydefect, finite-size charge corrections, 23 runs: 2 to 3 s each on 4 vCPUs, summing to 56 s.", "Its runs, timed or not, include those on the perfect crystal, and the semilocal search for the defect's structures."]}}